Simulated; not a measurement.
{"material": "A free film of monoclinic (P2₁/c) HfO2 with (011) faces, 8 layers of cations thick, at its crystal's own lattice, with 3 × (HF taken up) on each face of the cell", "series": ["A free film of monoclinic (P2₁/c) HfO2 with (011) faces, 8 layers of cations thick, at its crystal's own lattice, with both faces ended alike. What changes is the ending.", "A free film of monoclinic (P2₁/c) HfO2 with (011) faces, 8 layers of cations thick, at its crystal's own lattice, with n × (HF taken up) on each face of the cell. What changes is the number n.", "A free film of a compound in the phase monoclinic (P2₁/c) with (011) faces, 8 layers of cations thick, at its crystal's own lattice, with 3 × (HF taken up) on each face of the cell. What changes is the compound.", "A free film of HfO2 with faces that come from the fluorite cube's {110}, 8 layers of cations thick, at its crystal's own lattice, with 3 × (HF taken up) on each face of the cell. What changes is the phase and its face."], "method": "Plane-wave PAW DFT in VASP 6.6.1, with static nuclei and a 600 eV cutoff, on a neutral periodic film of Hf16O32F6H6 with 14 Å of vacuum and a dipole correction. It was cut from the crystal's r²SCAN+rVV10 structure (indexed on a cell of 5.087, 5.183 and 5.249 Å at 90.0°, 99.3° and 90.0°), with a face of 5.087 × 7.377 Å at 83.4°. Energies are on a 3×1 k-mesh that is shifted off Γ. Levels are on a 2×2 one with Γ, which can miss a band's edge, and so are HSE06's energies, as differences from r²SCAN+rVV10's. One-shot HSE06 is HSE06's energy and levels on r²SCAN+rVV10's orbitals, without self-consistency. There is no vibrational energy, substrate or electrode. The learned potential PET-MAD, with an electrostatic term of ours, relaxed 1350 arrangements of a face on 3 cuts of the crystal, with the inside held, and then 77 whole films. With its steps, r²SCAN+rVV10 relaxed 4 structures, and this is the lowest that keeps the phase. The others ended +0.13, +0.14 and +0.14 eV from it. No larger cell was searched, and no other phase unless the film fell into it. Every atom was free, with no symmetry. The other functionals' values are single points on that structure and on its crystal's. By our own marks, a film keeps its phase if at most a twentieth of its middle layers' bonds break, as few are new, and as vectors they lie within 0.42 Å of the crystal's on average. A bond that moves by over 1.2 Å counts as broken.", "known_errors": ["We have no measured energy for this sort of ending.", "The crystals' ionisation energies in HSE06, one-shot or self-consistent, against 9 from photoemission on oxides and GaN: 7% off on average (our mark is 10%), and 3 are too large in size; the changes between them are 71% off (mark 50%), and 24 of 27 go the right way. This missed our marks.", "A search with twice the effort, from another seed, found a lower form, by over 0.02 J/m², in 3 of 34 films with an ending or moved ions that keep their phase. The largest gain was 0.09 J/m², or 8% of their mean surface energy.", "The records give the forms so found, but a film with no such start may have missed as much.", "With hydrogen on the faces, the levels depend on which of several nearly tied arrangements is lowest. In 33 of our first 94 watered films with several forms, those within 0.1 eV of each other differed by over 0.5 eV in the vacuum's step, and by up to 1.9 eV, or 30% of an ionisation energy.", "In PBEsol, Quantum ESPRESSO's energies for each area differ from VASP's by 1.1% on average, in 82 of our bare films.", "On average over the 348 of our bare HfO2 films that had both, one-shot HSE06 differs from self-consistent HSE06 by 0.3% in the energy for each area, +0.05 eV (+0.6%) in the ionisation energy and +0.13 eV (+2.5%) in the gap.", "Another code, our DFT code, with its own PAW files, puts the polar, antipolar and tetragonal crystals' r²SCAN+rVV10 energies over the monoclinic's within 2.1 meV per cation of VASP's, and within 3.5%."], "thickness_at_the_crystal's_density_nm": 1.47, "r²SCAN+rVV10_phase": "Of the 78 bonds that its middle has as cut, it has broken 0, and it has made 0 new. As vectors they lie 0.13 Å from the crystal's. The coordination there is 6.7. So it keeps its phase.", "energies": {"about": "The film's energy over that of its crystal and the gases, for the area of its two faces, so it's their mean. The cell takes up 6 HF, as free molecules at 0 K.", "surface_energy_J_per_m2": {"r²SCAN+rVV10": -0.853, "r²SCAN": -0.958, "PBEsol": -0.862, "LDA": -1.053, "one-shot HSE06": -0.858}, "the_compound's_usual_phase": "monoclinic (P2₁/c)", "the_film's_energy_over_that_phase's_crystal_and_the_gases_meV_per_cation": {"r²SCAN+rVV10": -247.9, "r²SCAN": -278.7, "PBEsol": -250.7, "LDA": -306.3, "one-shot HSE06": -249.4}, "coverage": "8.05 × (HF taken up) per nm²", "energy_of_the_change_from_the_bare_film_eV": {"for": "each (HF taken up)", "r²SCAN+rVV10": -2.199, "r²SCAN": -2.102, "PBEsol": -1.936, "LDA": -2.238, "one-shot HSE06": -1.917, "methods_agree_on_the_sign": "yes"}}, "r²SCAN+rVV10_stress": {"about": "The film's stress beyond its crystal's, as the mean of its two faces. It's positive where a face would shrink, and x is along the cell's first axis.", "surface_stress_N_per_m": {"xx": -0.53, "yy": 0.22, "xy": 0.3}}, "levels_eV": {"the_top's_vacuum_over_the_bottom's": {"r²SCAN+rVV10": 0.0, "r²SCAN": 0.0, "PBEsol": 0.0, "LDA": 0.0}, "about_the_edges": "Against the vacuum beside each face. The film's own edges are its last filled and first empty levels, wherever in the film they lie. The crystal's edges are those of the bulk, placed by the mean potential at the middle layers' cations, so they leave out surface states and confinement.", "the_film's_own_edges": {"r²SCAN+rVV10": {"top": {"ionisation_energy": 7.87, "electron_affinity": 3.1}, "bottom": {"ionisation_energy": 7.87, "electron_affinity": 3.11}, "gap": 4.76}, "one-shot HSE06": {"top": {"ionisation_energy": 8.61, "electron_affinity": 2.63}, "bottom": {"ionisation_energy": 8.61, "electron_affinity": 2.63}, "gap": 5.98}}, "the_crystal's_edges": {"r²SCAN+rVV10": {"top": {"ionisation_energy": 7.83, "electron_affinity": 3.27}, "bottom": {"ionisation_energy": 7.83, "electron_affinity": 3.27}, "gap": 4.56}, "one-shot HSE06": {"top": {"ionisation_energy": 8.56, "electron_affinity": 2.81}, "bottom": {"ionisation_energy": 8.56, "electron_affinity": 2.81}, "gap": 5.75}}, "change_in_the_crystal's_ionisation_energy_from_the_bare_film_as_the_faces'_mean": {"r²SCAN+rVV10": 1.47, "one-shot HSE06": 1.46, "methods_agree_on_the_sign": "yes"}}, "r²SCAN+rVV10_structure": {"about": "Coordinations are Hoppe's effective ones, with their weighted bond lengths. An anion's charge is Bader's, with its hydrogens'. A face's anions are those down to 1.2 Å under its outer layer of cations.", "space_group_within_0.05_A": "P-1", "its_cut_leaves_two_like_faces": true, "the_crystal": {"coordination": 6.8, "bond_A": 2.125, "bader_charge_e": 2.65, "anions": ["4 O on 3 cations at 2.08 Å, -1.30 e", "4 O on 4 cations at 2.19 Å, -1.35 e"]}, "layers_of_cations_from_the_top": {"coordination": [6.5, 6.5, 6.7, 6.7, 6.7, 6.7, 6.5, 6.5], "bond_A": [2.096, 2.111, 2.122, 2.119, 2.119, 2.122, 2.111, 2.096], "bader_charge_e": [2.71, 2.66, 2.65, 2.65, 2.65, 2.65, 2.66, 2.71]}, "spacings_between_them_A": [1.588, 2.108, 1.564, 2.124, 1.564, 2.108, 1.588], "their_changes_from_the_crystal's_percent": [4.2, -1.5, 2.6, -0.8, 2.6, -1.5, 4.2], "each_face's_anions_and_any_foreign_ones_inside": {"top": ["2 F on 1 cation at 1.97 Å, -0.73 e", "1 F on 2 cations at 2.12 Å, -0.76 e", "3 O on 3 cations at 2.08 Å, -1.30 e", "1 OH on 3 cations at 2.26 Å, -0.68 e", "1 OH2 on 1 cation at 2.28 Å, +0.06 e"], "bottom": ["2 F on 1 cation at 1.97 Å, -0.73 e", "1 F on 2 cations at 2.12 Å, -0.76 e", "3 O on 3 cations at 2.08 Å, -1.30 e", "1 OH on 3 cations at 2.26 Å, -0.68 e", "1 OH2 on 1 cation at 2.28 Å, +0.06 e"]}, "cell_A": [[5.087, 0.0, 0.0], [0.849, 7.328, 0.0], [0.0, 0.0, 30.9]], "fractional_positions": {"H": "0.8491 0.6839 0.7737; 0.0466 0.8288 0.7656; 0.9808 0.1062 0.7379; 0.9290 0.3986 0.2622; 0.8629 0.6757 0.2345; 0.0605 0.8204 0.2263", "O": "0.8575 0.8110 0.7665; 0.8654 0.0996 0.7132; 0.7346 0.6242 0.6978; 0.3960 0.1424 0.6868; 0.2689 0.8220 0.6743; 0.9006 0.3435 0.6513; 0.8056 0.8844 0.6453; 0.4084 0.4591 0.6403; 0.3281 0.0148 0.5980; 0.9372 0.6115 0.5935; 0.8460 0.1357 0.5864; 0.4713 0.6592 0.5649; 0.3534 0.3355 0.5548; 0.9855 0.8591 0.5320; 0.8849 0.3851 0.5263; 0.5047 0.9810 0.5210; 0.4050 0.5239 0.4791; 0.0246 0.1198 0.4738; 0.9241 0.6458 0.4681; 0.5561 0.1694 0.4453; 0.4382 0.8457 0.4352; 0.0636 0.3692 0.4137; 0.9725 0.8933 0.4066; 0.5816 0.4902 0.4021; 0.5015 0.0457 0.3598; 0.1044 0.6205 0.3548; 0.0092 0.1614 0.3488; 0.6411 0.6828 0.3258; 0.5137 0.3626 0.3133; 0.1754 0.8807 0.3023; 0.0445 0.4051 0.2869; 0.0521 0.6935 0.2336", "F": "0.6733 0.3817 0.7619; 0.3374 0.9017 0.7586; 0.2303 0.4955 0.7166; 0.6802 0.0096 0.2836; 0.5721 0.6033 0.2415; 0.2398 0.1237 0.2381", "Hf": "0.5876 0.8895 0.7091; 0.6021 0.3638 0.7002; 0.0599 0.6145 0.6580; 0.0884 0.0739 0.6485; 0.6625 0.4094 0.5904; 0.6787 0.8716 0.5797; 0.1501 0.1248 0.5391; 0.1594 0.5835 0.5297; 0.7502 0.9214 0.4704; 0.7595 0.3801 0.4610; 0.2309 0.6333 0.4205; 0.2472 0.0954 0.4097; 0.8215 0.4311 0.3517; 0.8501 0.8904 0.3421; 0.3081 0.1410 0.2999; 0.3223 0.6153 0.2910"}}, "run_times": ["a crystal's r²SCAN+rVV10 relaxation in VASP, with steps from PET-MAD, 3 runs (12 to 24 atoms): 415 to 482 s each on 16 vCPUs (AMD EPYC).", "a search of the faces with the learned potential PET-MAD, 8 runs (48 to 60 atoms): 98 to 499 s each on 16 vCPUs (AMD EPYC, Intel Xeon).", "a film's r²SCAN+rVV10 relaxation in VASP, with steps from PET-MAD, 5 runs (48 to 60 atoms): 456 to 1,842 s each on 16 vCPUs (AMD EPYC).", "relaxations with the learned potential PET-MAD, 6 runs (48 to 60 atoms): 19 to 48 s each on 8 vCPUs (AMD EPYC, Intel Xeon).", "a film's single points in VASP, in r²SCAN+rVV10, r²SCAN, PBEsol and the LDA, with Bader's charges by critic2, 2 runs (48 to 60 atoms): 907 to 1,037 s each on 16 vCPUs (AMD EPYC).", "a film's one-shot HSE06 single point in VASP, after one in r²SCAN+rVV10, 2 runs (48 to 60 atoms): 457 to 1,184 s each on 16 vCPUs (AMD EPYC, Intel Xeon).", "a crystal's single points in VASP, in r²SCAN+rVV10, r²SCAN, PBEsol and the LDA, with Bader's charges by critic2 (12 atoms): 224 s on 8 vCPUs (AMD EPYC).", "a crystal's one-shot HSE06 single point in VASP, after one in r²SCAN+rVV10, 2 runs (12 atoms): 135 to 172 s each on 8 vCPUs (AMD EPYC).", "a crystal's single points in VASP, in r²SCAN+rVV10, r²SCAN, PBEsol and the LDA, with Bader's charges by critic2 (12 atoms): 176 s on 16 vCPUs (AMD EPYC).", "a film's HSE06 single point in VASP, after one in r²SCAN+rVV10 (48 atoms): 3,229 s on 32 vCPUs (AMD EPYC).", "a crystal's HSE06 single point in VASP, after one in r²SCAN+rVV10 (12 atoms): 598 s on 32 vCPUs (AMD EPYC).", "a crystal's r²SCAN+rVV10 relaxation in VASP, with steps from PET-MAD, 6 runs (12 atoms): 264 to 519 s each on 8 vCPUs (AMD EPYC).", "a molecule's r²SCAN+rVV10 relaxation in VASP, and its single points in the other functionals (2 atoms): 496 s on 16 vCPUs (AMD EPYC)."]}